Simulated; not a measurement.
{"formula": "Ta3N5", "space_group": "Cmcm", "property": "a dopant's or impurity's charge states, levels and formation energy", "of": {"defect": "interstitial Pd"}, "series": ["Guests between the atoms in Ta3N5 (Cmcm)", "Pd between the atoms in different crystals"], "results": {"r²SCAN": {"method": {"name": "r²SCAN supercell at one k-point, searched from several starting structures in PBEsol, corrected for its size, and set against HSE06's band edges, with the energies of the states that are stable or nearly so from a larger supercell of 160 atoms", "program": "VASP 6.6.1 for the supercells and the alignment of the band edges, and our DFT code for the host's permittivities, gap in HSE06 and competing phases, with our own scripts for the search, the relaxations and the size correction", "known_error": "As it's run here, against 10 measured levels of interstitials (all in Si or Ge), this method was 0.08 eV off on average, or 7% of the gap (18% at worst), where guessing mid-gap is 27% off. Any that it didn't find in the gap (2) count as at its edge. That passed our mark. As it's run here, against 33 measured levels of 4d and 5d metals on a site (21 in Si or Ge), this method was 0.18 eV off on average, or 14% of the gap (35% at worst), and mostly too high, where guessing mid-gap is 26% off. Any that it didn't find in the gap (5) count as at its edge. That passed our mark. The tests of the method as it's run here weren't blind: the calculation, and our rules for which values count, were refined after results on those cases had been seen, though nothing was fitted to them. Formation energies were checked only for 8 interstitial 3d metals in Si, and were 0.43 eV (16%) from measured ones on average, and mostly too low.", "formation_energies": "They are VASP's, all lowered by 0.07 eV, which is our DFT code's difference from it on single points at a charge of +2, each with its own elements. That is because VASP's PAW files here are lighter."}, "values": {"host_band_gap_in_HSE06_eV": 2.27, "stable_charges": [2, 0], "further_charges_may_be_stable": true, "transition_levels": [{"charges": "+2/0", "above_valence_band_eV": 1.32, "below_conduction_band_eV": 0.95}], "formation_energy_with_fermi_level_at_valence_band_top_eV": {"+4": -1.11, "+3": -0.76, "+2": -1.19, "+1": 0.13, "0": 1.46}, "formation_energy_with_fermi_level_in_mid_gap_eV": 1.08, "growth_for_these_energies": {"chemical_potentials_from_elements_at_0_K_eV": {"Pd": -0.16}, "in_equilibrium_with": ["solid TaPd₈ from OQMD", "solid TaN from the Materials Project"]}, "capture_of_a_carrier": {"charge_before": 0, "captures": "hole", "zero_phonon_line_eV": 1.32, "relaxation_energy_eV": 0.52, "mean_phonon_energy_meV": 52, "huang_rhys_factor": 10.0, "classical_barrier_to_nonradiative_capture_eV": 0.31, "emission_peak_if_radiative_eV": 0.81, "emission_width_at_300_K_eV": 0.44}}, "bader_charges": {"method": "Bader's partition of r²SCAN's density in our DFT code, on VASP's structures and spins, in units of e. They are usually much smaller than formal charges.", "by_the_cell's_charge": {"+2": {"guest": 0.54, "nearest_neighbours": [{"element": "N", "count": 4, "mean_charge": -1.5, "in_the_perfect_crystal": -1.61}]}, "0": {"guest": 0.01, "nearest_neighbours": [{"element": "N", "count": 3, "mean_charge": -1.54, "in_the_perfect_crystal": -1.59}]}}}, "second_code": {"method": "Our DFT code repeated the stable states in r²SCAN as single points on VASP's structures and spins, with its own PAW files and its own energies of the elements. It then searched each for a lower electronic state, with the spin free and the atoms held. The structures, the band edges, any change in a larger supercell and any hydrogen-like estimate are taken from the first calculation, so those aren't checked.", "levels_above_valence_band": {"(+2/0)": {"VASP_eV": 1.32, "dft_eV": 1.33, "difference_as_percent_of_the_gap": 0.4}}, "formation_energy_from_the_elements_in_mid_gap": {"VASP_eV": 0.99, "dft_eV": 0.92, "difference_as_percent": -7.1}, "search_by_charge": {"+2": "It found no state more than 0.05 eV lower.", "0": "It found no state more than 0.05 eV lower."}}, "g0w0": {"method": "Our DFT code ran G₀W₀ from r²SCAN, without spin–orbit coupling, on the host's own cell, with a k-mesh of 4×4×2, and on the defect's closed shells, with the supercell's 80 sites and one k-point. A closed shell's quasiparticle gives the level with the atoms held, and our own code corrects that for the cell's size, taking its charge as a point. VASP's energy of the relaxation that follows is added where an electron leaves, and subtracted where one arrives. A level that takes several electrons at once is the mean of its steps. These levels weren't converged in the cell's size or checked against measurements, and a d or f level can depend strongly on the functional from which G₀W₀ starts.", "host's_gap_eV": 2.08, "levels": {"(+2/0)": {"r²SCAN's_level_as_percent_of_HSE06's_gap": 58, "G₀W₀'s_level_above_its_valence_band_eV": 1.18, "as_percent_of_its_gap": 57, "steps": [{"from_charge": 2, "to_charge": 1, "G₀W₀'s_level_with_the_atoms_held_eV": 1.7, "r²SCAN's_relaxation_energy_eV": 0.66, "change_in_a_larger_supercell_eV": 0.13}, {"from_charge": 0, "to_charge": 1, "G₀W₀'s_level_with_the_atoms_held_eV": 0.61, "r²SCAN's_relaxation_energy_eV": 0.52, "change_in_a_larger_supercell_eV": 0.05}]}}}}, "HSE06": {"method": {"name": "HSE06 supercell at one k-point, with the atoms relaxed from where r²SCAN left them after a search in PBEsol, and corrected for its size, with r²SCAN's changes of energy in a larger supercell of 160 atoms", "program": "Our DFT code, after the semilocal runs in VASP 6.6.1, with our own scripts for the search, the relaxations and the size correction", "known_error": "As it's run here, against 9 measured levels of interstitials (all in Si or Ge), this method was 0.13 eV off on average, or 12% of the gap (28% at worst), where guessing mid-gap is 26% off. Any that it didn't find in the gap (2) count as at its edge. That missed our pass mark, since it lacked over a fifth of the levels. It gave no value for 1 more. As it's run here, against 33 measured levels of 4d and 5d metals on a site (21 in Si or Ge), this method was 0.12 eV off on average, or 10% of the gap (32% at worst), and mostly too high, where guessing mid-gap is 26% off. Any that it didn't find in the gap (6) count as at its edge. That passed our mark. The tests of the method as it's run here weren't blind: the calculation, and our rules for which values count, were refined after results on those cases had been seen, though nothing was fitted to them."}, "values": {"host_band_gap_eV": 2.27, "stable_charges": [2, 1, 0], "further_charges_may_be_stable": true, "transition_levels": [{"charges": "+2/+1", "above_valence_band_eV": 1.33, "below_conduction_band_eV": 0.94}, {"charges": "+1/0", "above_valence_band_eV": 1.38, "below_conduction_band_eV": 0.89}], "capture_of_a_carrier": {"charge_before": 1, "captures": "hole", "zero_phonon_line_eV": 1.33, "relaxation_energy_eV": 0.83, "mean_phonon_energy_meV": 48, "huang_rhys_factor": 17.2, "classical_barrier_to_nonradiative_capture_eV": 0.08, "emission_peak_if_radiative_eV": null, "emission_width_at_300_K_eV": null}}}, "DD-RSH-CAM": {"method": {"name": "DD-RSH-CAM supercell at one k-point, with the atoms relaxed from where r²SCAN left them after a search in PBEsol, and corrected for its size, with r²SCAN's changes of energy in a larger supercell of 160 atoms", "program": "Our DFT code, after the semilocal runs in VASP 6.6.1, with our own scripts for the search, the relaxations and the size correction", "known_error": "As it's run here, against 9 measured levels of interstitials (all in Si or Ge), this method was 0.23 eV off on average, or 20% of the gap (54% at worst), and mostly too high, where guessing mid-gap is 26% off. Any that it didn't find in the gap (2) count as at its edge. That missed our pass mark, since it lacked over a fifth of the levels. It gave no value for 1 more. As it's run here, against 31 measured levels of 4d and 5d metals on a site (21 in Si or Ge), this method was 0.17 eV off on average, or 13% of the gap (32% at worst), and mostly too high, where guessing mid-gap is 25% off. Any that it didn't find in the gap (6) count as at its edge. That passed our mark. It gave no value for 2 more. The tests of the method as it's run here weren't blind: the calculation, and our rules for which values count, were refined after results on those cases had been seen, though nothing was fitted to them."}, "values": {"host_band_gap_eV": 2.31, "stable_charges": [2, 1, 0], "further_charges_may_be_stable": true, "transition_levels": [{"charges": "+2/+1", "above_valence_band_eV": 1.3, "below_conduction_band_eV": 1.01}, {"charges": "+1/0", "above_valence_band_eV": 1.47, "below_conduction_band_eV": 0.84}], "capture_of_a_carrier": {"charge_before": 1, "captures": "hole", "zero_phonon_line_eV": 1.3, "relaxation_energy_eV": 0.83, "mean_phonon_energy_meV": 48, "huang_rhys_factor": 17.2, "classical_barrier_to_nonradiative_capture_eV": 0.07, "emission_peak_if_radiative_eV": null, "emission_width_at_300_K_eV": null}}}}, "agreement": "The functionals r²SCAN, HSE06 and DD-RSH-CAM agree that this defect can turn positive (a donor level), but not on its charges: in r²SCAN it is stable at a charge of +2 and 0; in HSE06 and DD-RSH-CAM at +2, +1 and 0. A level counts here however deep it is, and needn't dope the crystal. Further charges may be stable in each. Of the levels that can be compared, (+2/+1) differs most: HSE06 and DD-RSH-CAM put it 59% and 56% of the way up their gaps, and differ by 3% of the gap. These results aren't independent: the hybrids start from r²SCAN's structures and spins, or from each other's, and try no other charge, and r²SCAN takes HSE06's band edges.", "formation_energy_from_the_elements_in_mid_gap": {"about": "The guest comes from its element at 0 K, and any atom that it replaces returns to its own, so no compound limits their chemical potentials. The Fermi level is in the middle of HSE06's gap, and each method has its own lowest charge there. The elements have r²SCAN's structures and magnetic orders in each method, but for weak moments and moves worth under 0.05 eV, and any change that r²SCAN found in a larger supercell is added in each. Unless it's noted otherwise, the r²SCAN and rev-vdW-DF2 values are VASP's, shifted by our DFT code's difference from it on single points in r²SCAN. The HSE06 value comes from the same code and supercells as its levels, with no dispersion forces. The rev-vdW-DF2 value comes from single points in VASP on r²SCAN's structures and spins, at each charge within 0.5 eV of the lowest in r²SCAN. HSE06's and rev-vdW-DF2's formation energies haven't been checked against measurements. HSE06's value rests on elemental Pd, and a hybrid is poorly suited to a metal with partly filled d bands.", "r²SCAN": {"program": "VASP, shifted towards our DFT code", "charge": 2, "energy_eV": 0.92}, "HSE06": {"program": "our DFT code", "charge": 2, "energy_eV": 0.55, "by_charge_with_fermi_level_at_valence_band_top_eV": {"+2": -1.73, "+1": -0.39, "0": 0.99}}, "rev-vdW-DF2": {"program": "VASP, shifted towards our DFT code", "charge": 2, "energy_eV": 0.93}, "agreement": {"on_the_sign": "they agree", "spread_eV": 0.38, "spread_as_percent_of_the_mean_size": 47}}, "explaining_quantities": {"about": "These are for the first supercell, and the charges that came out stable, except those whose energy is only an estimate. Each functional relaxes from the last one's structure, and stops once it's predicted to gain under 8 meV more (16 in r²SCAN, after its first step), so distances may be a few hundredths of an Å off its own minimum, or still the last one's. One k-point can split bonds that should be equal, by as much as 6% for a soft centre in a narrow gap, and so a splitting of that size doesn't show a real distortion. A guest's move off its site may be false too. Orbitals are Kohn–Sham ones at the supercell's one k-point, which misses the band edges, and count from that functional's own valence-band top with no correction for the cell's charge, so they aren't transition levels. The nearest atoms needn't all be bonded.", "host_band_edges_on_r²SCAN's_structure_with_the_mean_potentials_aligned": {"r²SCAN": {"valence_band_top_eV": 0.0, "conduction_band_bottom_eV": 1.58}, "HSE06": {"valence_band_top_eV": -0.42, "conduction_band_bottom_eV": 1.85}}, "host_static_permittivity_in_r²SCAN_principal_values": [33.6, 38.1, 57.0], "r²SCAN": {"moments_and_shares": "within VASP's atomic spheres", "by_charge": {"+2": {"nearest_atoms_Å": {"N": [2.1, 2.1, 2.14, 2.23]}, "largest_move_of_a_host_atom_Å": 0.35, "the_cell's_moment_μB": 0, "highest_filled_orbital": {"eV": -0.22, "percent_on_the_guest": 6}, "lowest_empty_orbital": {"eV": 1.31, "percent_on_the_guest": 41}}, "0": {"nearest_atoms_Å": {"N": [2.12, 2.12, 2.52, 2.72]}, "largest_move_of_a_host_atom_Å": 0.18, "the_cell's_moment_μB": 0, "highest_filled_orbital": {"eV": 0.65, "percent_on_the_guest": 52}, "lowest_empty_orbital": {"eV": 2.08, "percent_on_the_guest": 2}}}}, "HSE06": {"moments_and_shares": "Hirshfeld's and Voronoi's, in our DFT code", "by_charge": {"+2": {"nearest_atoms_Å": {"N": [2.09, 2.09, 2.14, 2.22]}, "largest_move_of_a_host_atom_Å": 0.36, "the_cell's_moment_μB": 0, "highest_filled_orbital": {"eV": -0.26, "percent_on_the_guest": 2}, "lowest_empty_orbital": {"eV": 2.15, "percent_on_the_guest": 30}}, "+1": {"nearest_atoms_Å": {"N": [2.13, 2.13, 2.3, 2.56]}, "largest_move_of_a_host_atom_Å": 0.19, "the_cell's_moment_μB": 1, "moment_on_the_guest_μB": 0.53, "highest_filled_orbital": {"eV": 0.37, "percent_on_the_guest": 30}, "lowest_empty_orbital": {"eV": 2.09, "percent_on_the_guest": 42}}, "0": {"nearest_atoms_Å": {"N": [2.12, 2.12, 2.52, 2.71]}, "largest_move_of_a_host_atom_Å": 0.19, "the_cell's_moment_μB": 0, "highest_filled_orbital": {"eV": 0.63, "percent_on_the_guest": 41}, "lowest_empty_orbital": {"eV": 2.78, "percent_on_the_guest": 2}}}}, "DD-RSH-CAM": {"moments_and_shares": "Hirshfeld's and Voronoi's, in our DFT code", "by_charge": {"+2": {"nearest_atoms_Å": {"N": [2.09, 2.09, 2.14, 2.22]}, "largest_move_of_a_host_atom_Å": 0.36, "the_cell's_moment_μB": 0, "highest_filled_orbital": {"eV": -0.26, "percent_on_the_guest": 2}, "lowest_empty_orbital": {"eV": 2.28, "percent_on_the_guest": 28}}, "+1": {"nearest_atoms_Å": {"N": [2.14, 2.14, 2.3, 2.56]}, "largest_move_of_a_host_atom_Å": 0.19, "the_cell's_moment_μB": 1, "moment_on_the_guest_μB": 0.57, "highest_filled_orbital": {"eV": 0.23, "percent_on_the_guest": 26}, "lowest_empty_orbital": {"eV": 2.33, "percent_on_the_guest": 40}}, "0": {"nearest_atoms_Å": {"N": [2.13, 2.13, 2.52, 2.71]}, "largest_move_of_a_host_atom_Å": 0.19, "the_cell's_moment_μB": 0, "highest_filled_orbital": {"eV": 0.58, "percent_on_the_guest": 40}, "lowest_empty_orbital": {"eV": 2.83, "percent_on_the_guest": 2}}}}}, "structure": {"host": {"relaxed_in": "r²SCAN", "relaxed_by": "our DFT code", "cell": {"a": 3.872, "b": 10.262, "c": 10.298}, "sites": [["Ta", "4c", 0, 0.1966, 0.25], ["Ta", "8f", 0, 0.1334, 0.56], ["N", "4c", 0, 0.763, 0.25], ["N", "8f", 0, 0.047, 0.1187], ["N", "8f", 0, 0.3079, 0.0741]], "starting_structure": "a measured one from the Crystallography Open Database"}, "defect_in_r²SCAN": {"supercell_vectors_Å": [[0.0, -10.262, 0.0], [0.0, 0.0, 10.298], [-9.681, -5.131, 0.0]], "the_16_nearest_atoms_from_the_guest_by_charge_Å": {"+2": [["N", -2.08, 0.11, -0.24], ["N", 2.08, 0.11, -0.24], ["N", 0.01, -2.04, -0.66], ["N", 0.0, 2.02, 0.94], ["Ta", -2.0, -1.77, -0.91], ["N", 0.0, 1.68, -2.28], ["Ta", 2.01, -1.77, -0.92], ["Ta", 2.01, 1.69, 1.11], ["Ta", -2.02, 1.69, 1.12], ["Ta", -1.96, 1.04, -2.16], ["Ta", 1.96, 1.04, -2.17], ["N", -1.97, 0.13, 2.44], ["N", 1.99, 0.13, 2.44], ["N", -1.93, -0.82, -2.73], ["N", 1.95, -0.82, -2.73], ["N", -1.93, 2.81, -0.72]], "0": [["N", 2.12, 0.05, -0.12], ["N", -2.12, 0.06, -0.11], ["N", 0.0, -2.44, -0.63], ["N", 0.0, 2.41, 1.26], ["N", 0.0, 1.6, -2.2], ["Ta", -1.96, -1.83, -0.76], ["Ta", 1.96, -1.83, -0.77], ["Ta", 1.94, 1.65, 1.25], ["Ta", -1.96, 1.65, 1.25], ["Ta", 1.92, 0.95, -1.99], ["Ta", -1.92, 0.95, -1.98], ["N", -1.91, 0.09, 2.57], ["N", 1.93, 0.09, 2.56], ["N", -1.91, -0.9, -2.59], ["N", 1.91, -0.9, -2.6], ["N", 1.92, 2.73, -0.61]]}}}, "notes": {"on all the methods": ["Charges from +4 to 0 were calculated, in a supercell of 80 atoms whose images lie 10.3 Å apart. There, at one mean-value k-point, away from Γ, VASP relaxed 160 defect structures with PBEsol, and then, with r²SCAN, the best at each charge that the defect held. A relaxation stops, often at its first step in the second functional, once it is predicted to gain under 4 meV more in the first or 8 meV in the second (16 after its first step), and that gain is counted. One that runs out of steps may have up to 50 meV left. The size correction (after Kumagai and Oba) uses a static permittivity of 34 to 57 by axis. Of the structures in PBEsol, 120 began from random places, at charges of +4, +3, +2, +1 and 0, and 32 of these came to no usable end. An earlier best structure at each such charge was also relaxed further in PBEsol, towards a tolerance of 0.2 meV. Where PBEsol left other forms near the best there, the lowest few were relaxed in r²SCAN too. Last, eight in PBEsol began from the best structure of a nearby charge. That stage, with its finds carried to nearby charges, lowered the first supercell's own state by 0.37 eV at +4. Since the first supercell's size can decide between close structures, two more of them, at charges of +1 and 0, were relaxed in r²SCAN in a larger one too. No clearly lower state came of that.", "Only its likeliest places and some random ones were calculated, so a lower one may have been missed.", "A guest that takes a host atom's site, and leaves that atom between the others, can count as this defect too, but the search often misses such forms. The values aren't compared with those of the two as separate defects, which may cost less.", "Only the nearest neighbours are listed, so longer bonds may be left out.", "Every value leaves out spin–orbit coupling, which in r²SCAN hardly changes the host's gap.", "The host was relaxed with its symmetry kept. On a coarser k-mesh that both codes took, VASP's gap with the supercell's PAW files differs from our DFT code's in HSE06 by −0.074 eV (−3.2%), and in DD-RSH-CAM by −0.147 eV (−6.4%). The conduction-band bottom is set by our DFT code's gap, so depths below it from VASP's cells would change by as much against VASP's own.", "DD-RSH-CAM's share of exact exchange comes from the electronic permittivity in r²SCAN, and wasn't made self-consistent. Fitted to the screening in the random-phase approximation on r²SCAN's bands, its inverse range is 1.43 Å⁻¹.", "The search can still miss a lower structure. In 91 settled defects of a random sample, twelve further random starting structures at each charge that they held lowered the least energy at some Fermi level by over 0.1 eV in 11, in r²SCAN's first supercell. The median of those falls was 0.4 eV (17% of the gap), and the largest 1.9 eV. Counting unstable charges too, 27 of 424 states fell by over 0.1 eV. This record's search had one more round than was tested there, and how often that still misses a structure wasn't measured.", "At a charge of +4, the search's last stage replaced its earlier state, for a gain of under 0.5 eV. That earlier state could still be the lower in a larger supercell or a hybrid.", "To scale any error here, 0.1 eV is 4.4% of this crystal's gap in HSE06. The tests and other runs of ours that the methods' notes cite mostly used earlier builds of the programs."], "on r²SCAN": ["Aligned by the mean electrostatic potential, HSE06's valence-band top lies 0.42 eV below r²SCAN's, and its conduction-band bottom 0.26 eV above r²SCAN's, whose gap is 1.58 eV with the supercell's settings. Unless it is said below, a deep level stays put while those edges move, so its depth changes by that edge's shift.", "With r²SCAN, VASP also relaxed the states that are stable or nearly so in a larger supercell, of 160 atoms whose images lie 12.9 Å apart, and corrected them likewise. That changed their energies by −0.04 eV at +4, −0.02 eV at +3, −0.15 eV at +2, −0.02 eV at +1 and +0.03 eV at 0. The results include those changes, while the structures and the relaxation that follows a capture are the first cell's. Any other charge takes the change of the nearest one that was repeated. Counting from the valence-band top, the first cell alone gave (+4/+2) at 0.01 eV; (+2/+1) at 1.20 eV; (+1/0) at 1.28 eV. A still larger cell might move the formation energy by up to as much again, either way.", "The level (+2/0) takes more than one electron at once, but there the charge +1 lies 0.00 eV higher, so near that a negative U isn't shown.", "At a charge of +2, it has 4 N at 2.10 to 2.23 Å. At a charge of 0, it has 3 N at 2.12 to 2.52 Å.", "At a charge of +4 it or the atoms near it can rearrange, but the best such structure that was found misses being stable by 0.09 eV where it comes nearest: it has 5 N at 2.13 to 2.21 Å.", "By these energies the crystal can't form from N₂ at 1000 K and 1 bar (−1.03 eV for N), so the growth that needs the least of that gas is taken, whether or not it is the best. From its element at 0 K, whatever else that would form, it costs 0.16 eV less.", "At a charge of 0 the defect can capture a hole from the valence-band top, which frees 1.32 eV. The atoms then move, by 2.0 amu^½ Å in mass-weighted distance, and give 0.52 eV to phonons, so the emission peaks at 0.81 eV. Of that relaxation, 0.16 eV is the correction for the cell's size, mostly for the ions' polarisation beyond it. The motion and its forces are only those within the cell. By the forces that set off that motion, the phonons' mean energy is 52 meV, and so the Huang–Rhys factor is 10.0. That makes the band 0.39 eV wide at half its height in the cold, and 0.44 eV at 300 K. The two states' parabolas cross 0.31 eV up, which is the classical barrier to capture without light. Any error in HSE06's gap passes into these energies. This capture is at the level (+1/0), 1.32 eV above the valence-band top and 0.95 eV below the conduction-band bottom. That isn't among the levels above, since the state at a charge of +1 misses being stable by 0.00 eV where it comes nearest. In that state, with one unpaired electron and 55% of the atoms' spin on one Pd, it has 4 N at 2.13 to 2.58 Å. Stiff modes rule the phonons' mean energy, so the Huang–Rhys factor is a lower bound. This isn't the light of a transition within Pd's own d or f shells, which wasn't calculated. In our tests of an earlier version of this method in GaN, emission peaks were 0.15 to 0.9 eV too low, or 4 to 26% of its gap.", "Where Pd has a partly filled d or f shell, its levels are less sure, since r²SCAN misplaces such a shell. No run was made at a negative charge, since the search stops where PBEsol shows no level of the defect's own for more electrons, so such a state isn't ruled out.", "With the Fermi level less than 0.60 eV above the valence-band top its energy is below zero, so it would form until it had pushed the Fermi level back.", "The chemical potentials rest on energies at 0 K in r²SCAN, by our DFT code, of the elements, the host and any competing phases, each relaxed within its symmetry and searched for lower magnetic states in small cells. Those phases were picked from lists of known and predicted crystals by earlier calculations and learned potentials' estimates, so one may have been missed. Unmeasured cells that seem to be only the host with a little of the guest weren't counted.", "The potentials depend on a compound of which our lists have no measured structure. If it isn't really so stable, the defect would usually cost less."], "on HSE06": ["Our DFT code then relaxed the perfect cell and five of the defect's structures in HSE06, on the same lattice. The perfect cell's atoms moved by up to 0.01 Å, which gained 0.03 eV, and the defect's structures were given the same moves beforehand. The valence-band top and the gap of 2.27 eV are HSE06's by our DFT code for the crystal's own cell, whose atoms were relaxed likewise, but on a k-mesh and with its symmetry kept. That hardly changed the gap.", "At each structure's end our DFT code searched for a lower electronic state, with the net spin free. The atoms were held in that search, so it can miss a state that is lower only once they have moved. For the states that count it found none more than 0.03 eV lower.", "With r²SCAN, VASP also relaxed the states that are stable or nearly so in a larger supercell, of 160 atoms whose images lie 12.9 Å apart, and corrected them likewise. That changed their energies by −0.04 eV at +4, −0.02 eV at +3, −0.15 eV at +2, −0.02 eV at +1 and +0.03 eV at 0. HSE06 wasn't run in that cell, and its energies at those charges are given the same changes. Any other charge takes the change of the nearest one that was repeated.", "As the Fermi level rises through the gap, the defect's charge goes from +2 to +1, then 0. (+2/+1) lies 1.33 eV above the valence-band top and 0.94 eV below the conduction-band bottom. (+1/0) lies 1.38 eV above the valence-band top and 0.89 eV below the conduction-band bottom. No negative state was found to be stable in the gap.", "Counting from the valence-band top, the study from r²SCAN's energies, in the same gap, has (+2/0) at 1.33 eV.", "At a charge of +2, it has 4 N at 2.09 to 2.22 Å. At a charge of +1, with one unpaired electron and 53% of the atoms' spin on one Pd, it has 4 N at 2.13 to 2.56 Å. At a charge of 0, it has 3 N at 2.12 to 2.52 Å.", "At a charge of +4 it can rearrange, but the best such structure that was found misses being stable by 0.45 eV where it comes nearest: it has 5 N at 2.07 to 2.14 Å.", "The defect's own relaxation in HSE06 gained 0.13 eV at +4, 0.03 eV at +3, 0.01 eV at +2, 0.01 eV at +1 and 0.00 eV at 0.", "At a charge of +1 the defect can capture a hole from the valence-band top, which frees 1.33 eV. The atoms then move, by 2.5 amu^½ Å in mass-weighted distance, and give 0.83 eV to phonons, so the emission peaks at 0.50 eV. Of that relaxation, 0.18 eV is the correction for the cell's size, mostly for the ions' polarisation beyond it. The motion and its forces are only those within the cell. By the forces that set off that motion, the phonons' mean energy is 48 meV, and so the Huang–Rhys factor is 17. That makes the band 0.47 eV wide at half its height in the cold, and 0.55 eV at 300 K. The two states' parabolas cross 0.08 eV up, which is the classical barrier to capture without light. Any error in HSE06's gap passes into these energies. Stiff modes rule the phonons' mean energy, so the Huang–Rhys factor is a lower bound. This isn't the light of a transition within Pd's own d or f shells, which wasn't calculated. By these energies so much of what the capture frees goes to phonons that it would hardly give light, so its peak and width are only for information. This hybrid's light, as it's calculated here, wasn't checked against measurement.", "Where Pd has a partly filled d or f shell, its levels are less sure, since its starting structures and spins come from semilocal functionals, and a hybrid too can misplace such a shell. No run was made at a negative charge, since the search stops where PBEsol shows no level of the defect's own for more electrons, so such a state isn't ruled out.", "The charge +1 is stable by only 0.02 eV, which is within this method's error, so it may not be stable at all."], "on DD-RSH-CAM": ["Our DFT code then relaxed the perfect cell and five of the defect's structures in DD-RSH-CAM, on the same lattice. The perfect cell's atoms moved by up to 0.01 Å, which gained 0.04 eV, and the defect's structures were given the same moves beforehand. The valence-band top and the gap of 2.31 eV are DD-RSH-CAM's by our DFT code for the crystal's own cell, whose atoms were relaxed likewise, but on a k-mesh and with its symmetry kept. That widened the gap by 0.01 eV. DD-RSH-CAM's share of exact exchange falls from 100% at short range to 11% at long range, which is the inverse of the crystal's electronic permittivity, and is half way between at 0.3 Å. Where a band edge is made of d levels whose shell isn't full, DD-RSH-CAM's gap can be far too wide: by 1 to 3 eV in the monoxides from MnO to NiO (Liu et al., 2020, J. Phys.: Condens. Matter 32, 015502). In our tests it is 0.7 eV too wide in TiO₂, whose shell is empty, and in LiCoO₂, whose cobalt has no moment, it is 6.5 eV where HSE06 gives 4.2.", "At each structure's end our DFT code searched for a lower electronic state, with the net spin free. The atoms were held in that search, so it can miss a state that is lower only once they have moved. For the states that count it found none more than 0.03 eV lower.", "With r²SCAN, VASP also relaxed the states that are stable or nearly so in a larger supercell, of 160 atoms whose images lie 12.9 Å apart, and corrected them likewise. That changed their energies by −0.04 eV at +4, −0.02 eV at +3, −0.15 eV at +2, −0.02 eV at +1 and +0.03 eV at 0. DD-RSH-CAM wasn't run in that cell, and its energies at those charges are given the same changes. Any other charge takes the change of the nearest one that was repeated.", "As the Fermi level rises through the gap, the defect's charge goes from +2 to +1, then 0. (+2/+1) lies 1.30 eV above the valence-band top and 1.01 eV below the conduction-band bottom. (+1/0) lies 1.47 eV above the valence-band top and 0.84 eV below the conduction-band bottom. No negative state was found to be stable in the gap.", "Counting from the valence-band top, the study from r²SCAN's energies, in HSE06's gap of 2.3 eV, has (+2/0) at 1.33 eV. That puts (+2/0) 0.95 eV below HSE06's conduction-band bottom.", "At a charge of +2, it has 4 N at 2.09 to 2.22 Å. At a charge of +1, with one unpaired electron and 56% of the atoms' spin on one Pd, it has 4 N at 2.14 to 2.56 Å. At a charge of 0, it has 3 N at 2.13 to 2.52 Å.", "At a charge of +4 it can rearrange, but the best such structure that was found misses being stable by 0.40 eV where it comes nearest: it has 5 N at 2.07 to 2.14 Å.", "The defect's own relaxation in DD-RSH-CAM gained 0.11 eV at +4, 0.02 eV at +3, 0.01 eV at +2, 0.01 eV at +1 and 0.01 eV at 0.", "At a charge of +1 the defect can capture a hole from the valence-band top, which frees 1.30 eV. The atoms then move, by 2.5 amu^½ Å in mass-weighted distance, and give 0.83 eV to phonons, so the emission peaks at 0.48 eV. Of that relaxation, 0.18 eV is the correction for the cell's size, mostly for the ions' polarisation beyond it. The motion and its forces are only those within the cell. By the forces that set off that motion, the phonons' mean energy is 48 meV, and so the Huang–Rhys factor is 17. That makes the band 0.47 eV wide at half its height in the cold, and 0.55 eV at 300 K. The two states' parabolas cross 0.07 eV up, which is the classical barrier to capture without light. Any error in DD-RSH-CAM's gap passes into these energies. Stiff modes rule the phonons' mean energy, so the Huang–Rhys factor is a lower bound. This isn't the light of a transition within Pd's own d or f shells, which wasn't calculated. By these energies so much of what the capture frees goes to phonons that it would hardly give light, so its peak and width are only for information. This hybrid's light, as it's calculated here, wasn't checked against measurement.", "Where Pd has a partly filled d or f shell, its levels are less sure, since its starting structures and spins come from semilocal functionals, and a hybrid too can misplace such a shell. No run was made at a negative charge, since the search stops where PBEsol shows no level of the defect's own for more electrons, so such a state isn't ruled out.", "The charge +1 is stable by only 0.08 eV, which is within this method's error, so it may not be stable at all."]}, "run_times": ["HSE06 single point, with a search for lower states, in our DFT code, 2 runs (80 to 81 atoms): 515 to 618 s each on 8 vCPUs (AMD EPYC, Intel Xeon).", "HSE06 relaxation, with a search for lower states, in our DFT code, 6 runs (80 to 81 atoms): 414 to 2,547 s each on 8 vCPUs (AMD EPYC, Intel Xeon).", "HSE06 band edges of the host in our DFT code (16 atoms): 33 s on 16 vCPUs (AMD EPYC).", "HSE06 relaxation of the host's own cell in our DFT code (16 atoms): 104 s on 8 vCPUs (AMD EPYC).", "HSE06 band edges of the host in our DFT code (16 atoms): 78 s on 8 vCPUs (AMD EPYC).", "DD-RSH-CAM single point, with a search for lower states, in our DFT code, 2 runs (80 to 81 atoms): 450 to 937 s each on 8 vCPUs (AMD EPYC).", "DD-RSH-CAM relaxation, with a search for lower states, in our DFT code, 6 runs (80 to 81 atoms): 778 to 4,391 s each on 8 vCPUs (AMD EPYC, Intel Xeon).", "DD-RSH-CAM band edges of the host in our DFT code (16 atoms): 43 s on 16 vCPUs (AMD EPYC).", "DD-RSH-CAM relaxation of the host's own cell in our DFT code (16 atoms): 138 s on 8 vCPUs (AMD EPYC).", "DD-RSH-CAM band edges of the host in our DFT code (16 atoms): 245 s on 8 vCPUs (Intel Xeon).", "HSE06 single point of a reference in our DFT code (1 atoms): 34 s on 8 vCPUs (Intel Xeon).", "r²SCAN single point, with a search for lower states, in our DFT code, 3 runs (80 to 81 atoms): 58 to 77 s each on 8 vCPUs (AMD EPYC).", "r²SCAN single point of a reference in our DFT code (1 atoms): 3 s on 8 vCPUs (AMD EPYC).", "G₀W₀ of the host in our DFT code (16 atoms): 69 s on 16 vCPUs (Intel Xeon).", "G₀W₀ of a doped supercell in our DFT code, 2 runs (81 atoms): 124 to 129 s each on 16 vCPUs (Intel Xeon)."]}